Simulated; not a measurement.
{"formula": "C24H20BNa", "space_group": "I-42m", "property": "surface energy and band edges", "of": {"face": "(1 1 0)", "termination": "H, with C at 0.82 Å beneath it as cut"}, "method": {"name": "r²SCAN+rVV10 on a slab, with HSE06 for the band edges that are marked so", "program": "dft", "known_error": "In our tests on ten faces, ionisation energies were on average 0.4 eV off in HSE06 and 0.8 in r²SCAN, and up to 1.1 and 1.7 too low (MgO), and seven faces' affinities 0.3 and 0.4 eV off on average, and up to 0.9 and 1.2; the surface energy is untested."}, "notes": ["Layers, chains or molecules can stay where the learned potential left them, with forces under the limit, so the outer atoms' moves are unsure.", "The cut isn't flat, but goes round some atoms.", "The cut breaks no bond between nearest neighbours.", "The slab is bare and stoichiometric. A learned potential (PET-OMat) chose its cut and starting positions, from which r²SCAN+rVV10 relaxed it, with its middle held. A reconstruction may have been missed.", "The remaining notes are on the crystal's structure and ground state.", "The gap in r²SCAN+rVV10 is typically 20 to 30% too narrow, by our tests."], "values": {"surface_energy_J_per_m2": 0.088, "ionisation_energy_eV": 5.5, "electron_affinity_eV": 1.53, "ionisation_energy_hse06_eV": 5.88, "electron_affinity_hse06_eV": 1.17, "gap_at_face_eV": 3.97, "tensile_surface_stress_averaged_over_directions_N_per_m": 0.0, "outer_atoms_move_out_from_slab_middle_A": {"H": 0.12}}, "structure": {"cell": {"a": 11.332, "c": 7.126}, "sites": [["Na", "2a", 0, 0, 0], ["B", "2b", 0, 0, 0.5], ["C", "8i", 0.0804, 0.0804, 0.3584], ["C", "8i", 0.2149, 0.2149, 0.0976], ["C", "16j", 0.0402, 0.1891, 0.2876], ["C", "16j", 0.1063, 0.2557, 0.1613], ["H", "8i", 0.2337, 0.2337, 0.499], ["H", "16j", 0.0445, 0.2231, 0.6661], ["H", "16j", 0.0732, 0.3401, 0.1123]], "relaxed_in": "r²SCAN+rVV10", "starting_structure": "a measured one from the Crystallography Open Database", "slab": {"atoms": 138, "thickness_A": 24.0, "surface_cell": {"a": 7.13, "b": 8.77, "gamma": 66.0}}}, "ground_state": {"method": "r²SCAN+rVV10", "program": "dft", "energy_above_hull_meV_per_atom": 142, "magnetic_order": "none"}, "notes_on_the_results": {"notes": ["The remaining notes are on the crystal's structure and ground state.", "Its volume ends 7% smaller than in the measured structure from which it began. The calculation leaves out thermal and zero-point expansion."]}, "run_times": {"this_property": ["The learned potential PET-OMat, first guess at the structure, which DFT may not use (46 atoms): 17 s on 4 vCPUs (AMD EPYC).", "The learned potential PET-OMat, screening and relaxations of candidate slabs, 5 runs: from 15 s (at most 128 atoms) to 18 min (at most 200 atoms, 6 faces) on 16 vCPUs, summing to 39 min.", "r²SCAN+rVV10 relaxation in a fixed cell, 5 runs (cell with vacuum): from 32 s (92 atoms, 9 k-points, 6 steps) to 2.7 min (138 atoms, 3 k-points, 17 steps) on 16 vCPUs (AMD EPYC), summing to 5.4 min.", "r²SCAN+rVV10 single point, 8 runs: from 11 s (92 atoms, 4 k-points, cell with vacuum) to 50 s (138 atoms, 9 k-points, cell with vacuum) on 16 vCPUs (AMD EPYC), summing to 2.9 min.", "r²SCAN+rVV10 single point, 2 runs (46 atoms): 19 s (3×3×3 k-mesh) and 35 s (30 k-points) on 4 vCPUs (AMD EPYC).", "r²SCAN+rVV10 single point with band energies, 2 runs (138 atoms, cell with vacuum): 50 s (9 k-points, bands at 13 k-points) and 75 s (6 k-points, bands at 14 k-points) on 16 vCPUs (AMD EPYC).", "r²SCAN+rVV10 single point with band energies (46 atoms, 3×3×3 k-mesh, bands at 1 k-point): 15 s on 4 vCPUs (AMD EPYC).", "HSE06 single point with band energies (46 atoms, 3×3×3 k-mesh, bands at 5 k-points): 39 s on 16 vCPUs (AMD EPYC).", "HSE06 single point, 2 runs (92 atoms, 4 k-points, cell with vacuum): 50 to 73 s each on 16 vCPUs (AMD EPYC).", "Together these used 14 vCPU-hours.", "These runs were for 3 cuts of its faces together."]}}